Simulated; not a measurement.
{"step": "CH3C(CH)OH* → CH3C(CH)O* + H*", "face": "η₂-CuAl(001)", "about": "Part of a network of reactions for the thermal atomic layer deposition of CuAl on itself. The slab was cut from the crystal at rev-vdW-DF2's lattice (a = 12.064, b = 4.085, c = 6.914 Å), and is 11.3 Å thick, with its lowest 70% of atoms held and Al and Cu outermost. That cell is monoclinic, with β = 124.9°. In rev-vdW-DF2 it had the lowest surface energy of 43 endings of 6 low-index faces that aren't polar, each in its smallest cell, at chemical potentials midway between those of the film's equilibria with its two neighbouring solids. In rev-vdW-DF2's tests of this slab with Cl, CO and an adatom, a finer k-mesh than the energies' moved an energy of adsorption by up to 0.02 eV (1.6%), a wider cell (where the site was the same) by 0.01 eV (1.1%), and more held layers by 0.05 eV (3.6%), where the percentages are of those energies' mean size. The film is taken to be this form of the crystal, though it may grow in another, or be amorphous.", "method": "Plane-wave PAW DFT in our DFT code. rev-vdW-DF2 made the structures and vibrations, from starts that learned potentials proposed, and r²SCAN+rVV10, optB88-vdW and RPBE are single points on those structures. optB88-vdW is close kin to rev-vdW-DF2, so their agreement shows little, and RPBE has no dispersion, so it binds large fragments too weakly. A star marks what is adsorbed. Each fragment is alone in its cell on a clean face, where a film that grows is crowded and rough. Energies are electronic, with no zero-point energy unless they say so. The slab is Al60Cu55, with its lowest 80 atoms held, in a cell of 1.23 nm² by 30 Å, with a dipole correction. Its k-mesh is 2×2 shifted for structures and 3×3 shifted for energies, which are extrapolated from a Gaussian smearing of 0.2 eV. Each energy had a search for lower electronic states. rev-vdW-DF2's also tested for a magnet, and the other methods have spin only where it found one. Wavenumbers are with the slab held still, so by the reduced mass the stretch of a bond to one of its atoms is too low, by up to about half where that atom is much the lighter. Reactants and products are each at their lowest found, and apart, from runs that aren't among those timed here. Atoms count as bonded within 1.22 times the sum of their covalent radii plus 0.1 Å, and hollows of different stacking aren't told apart.", "search": "The learned potential PET-MAD began 18 scans and 40 guesses with the bonds half made, and refined the lowest, which it also tried at 24 other places. Another learned potential climbed from 32 copies of the lowest tops. DFT tried 4 of the lowest paths, and a lower one may exist. Moves between sites and conformers are taken to be faster than the step. One calculator jumped between all these structures, which is the likely cause of any warning on its trajectory's energy.", "known_errors": ["Against 15 barriers of small molecules on Ru, Rh, Ir and NiAl, derived from measurements (three are those of functionals that match molecular beams, one of them RPBE), the mean absolute error was 0.41 eV (46% of the mean size) in rev-vdW-DF2, 0.50 (55%) in r²SCAN+rVV10, 0.35 (39%) in optB88-vdW and 0.16 (18%) in RPBE. On average rev-vdW-DF2 put the 7 from the gas 0.56 eV (77%) too low, the 5 splittings on the surface 0.29 eV (31%) too low and the 3 recombinations 0.28 eV (22%) too high. In rev-vdW-DF2, 29 differences between them of over 0.2 eV (0.87 on average) were 58% off, and 86% had the right sign. So rev-vdW-DF2 missed our pass mark (0.2 eV and 25%, with differences under 50% off and 85% right in sign). RPBE met it. Trends between faces are barely tested. No measured case had a halogen, a precursor or a large ligand, or was on Mo or a silicide.", "A random 162 steps were searched again on PET-MAD alone, about three times as hard and from another seed. In rev-vdW-DF2 its top was over 0.1 eV lower (about 14% of a typical barrier) in 24, and that much higher in 11. Only 10 of the lower ones were converged saddles that lead to the products, and those were at most 0.5 eV lower.", "As a test of the program alone, VASP made r²SCAN+rVV10 single points on the same structures for 1099 steps of smaller fragments without spin. Its barriers differed from our DFT code's by a mean 0.004 eV (0.6% of their mean size), and by at most 0.03."], "outcome": "The top is a saddle that was converged on DFT's forces, with a negative curvature along its mode. DFT relaxations from its two sides gave the structures before and after it. Those could stop at 0.05 eV/Å, so either may be a shelf and no true minimum.", "top_above_the_reactants_eV": {"rev-vdW-DF2": 0.42, "r²SCAN+rVV10": 0.55, "optB88-vdW": 0.38, "RPBE": 0.46, "range": "0.17 eV, 38% of their mean size (0.17 eV without RPBE)"}, "reaction_energy_eV": {"rev-vdW-DF2": -0.97, "r²SCAN+rVV10": -0.87, "optB88-vdW": -1.1, "RPBE": -0.98, "range": "0.23 eV, 23% of their mean size (0.23 eV without RPBE)", "signs": "agree"}, "rates": {"about": "By transition-state theory, at kT/h over the highest in free energy of the top and the two sides, with no tunnelling, diffusion or count of equivalent paths. Where two fragments meet, a constant is per site, and is to be multiplied by both coverages. The adsorbate's atoms vibrate harmonically on a rigid slab, with imaginary modes and those under 50 cm⁻¹ raised to that, which understates the entropy of what is loosely bound.", "°C": [200, 300, 400], "forward": {"rev-vdW-DF2_zero_point_change_to_the_top_eV": -0.18, "rev-vdW-DF2_prefactor_over_the_top_at_300_°C_per_s": "6.8e+12", "log10_rate_constant_per_s": {"rev-vdW-DF2": [10.3, 10.8, 11.1], "r²SCAN+rVV10": [8.8, 9.6, 10.1], "optB88-vdW": [10.7, 11.2, 11.5], "RPBE": [9.8, 10.4, 10.8], "range": [1.9, 1.6, 1.4], "range_without_RPBE": [1.9, 1.6, 1.4]}}, "backward": {"rev-vdW-DF2_zero_point_change_to_the_top_eV": -0.06, "rev-vdW-DF2_prefactor_over_the_top_at_300_°C_per_s": "4.3e+12", "log10_rate_constant_per_s": {"rev-vdW-DF2": [-1.5, 1.0, 2.8], "r²SCAN+rVV10": [-1.9, 0.7, 2.5], "optB88-vdW": [-2.4, 0.2, 2.1], "RPBE": [-2.1, 0.5, 2.3], "range": [0.9, 0.8, 0.7], "range_without_RPBE": [0.9, 0.8, 0.7]}}}, "in_rev-vdW-DF2": {"apart": {"CH3C(CH)OH*": "C to 1 Al; O to 1 Al", "CH3C(CH)O*": "C to 2 Al; O to 1 Al", "H*": "H to 1 Al"}, "along_the_path": {"before": {"eV_against_the_top_on_the_structures_mesh": -0.4, "parting_O8–H9_Å": 1.0, "bonded": "C to 1 Al; O to 1 Al"}, "top": {"eV_against_the_top_on_the_structures_mesh": 0.0, "parting_O8–H9_Å": 1.31, "bonded": "C to 1 Al; O to 1 Al; H to 1 Al"}, "after": {"eV_against_the_top_on_the_structures_mesh": -1.08, "parting_O8–H9_Å": 2.97, "bonded": "C to 1 Al; O to 1 Al; H to 1 Al"}}, "at_the_top": {"bonds_to_the_slab_Å": {"C1–Al(s)": [1.97], "O8–Al(s)": [1.86], "H9–Al(s)": [1.91]}, "own_bonds_Å": {"C1–H2": 1.1, "C1–C3": 1.35, "C3–C4": 1.5, "C4–H5": 1.1, "C4–H6": 1.1, "C4–H7": 1.1, "C3–O8": 1.4}, "bader_charge_e": -1.51, "bader_charges_e": {"C1": -0.67, "H2": 0.01, "C3": 0.41, "C4": 0.04, "H5": 0.01, "H6": 0.02, "H7": 0.01, "O8": -1.25, "H9": -0.08}, "work_function_eV": {"clean": 4.09, "with_it": 4.03}, "largest_move_of_a_slab_atom_Å": 0.36, "wavenumbers_cm-1": "1349i 45 133 159 192 203 282 348 493 546 608 643 787 866 984 995 1034 1060 1220 1355 1418 1424 1559 2928 2975 3003 3039", "structure_Å": "C1 0.00 0.00 2.08; H2 -0.78 0.06 2.84; C3 1.25 0.23 2.55; C4 1.65 0.52 3.96; H5 2.21 1.47 4.00; H6 2.32 -0.27 4.33; H7 0.77 0.59 4.61; O8 2.36 0.12 1.71; H9 2.57 -1.12 1.35; Al(s) -0.55 -0.46 0.25; Al(s) 2.68 1.02 0.11; Al(s) 2.92 -2.59 0.18"}}, "run_times": ["a search for a fragment's poses with the learned potential PET-MAD (124 atoms): 1,000 s on 16 vCPUs (AMD EPYC).", "a search for a step's saddles with the learned potential PET-MAD (124 atoms): 989 s on 16 vCPUs (Intel Xeon).", "rev-vdW-DF2 search for a saddle and its ends in our DFT code, with the learned potential PET-MAD choosing the steps, 2 runs (124 atoms): 1,286 to 2,773 s each on 16 vCPUs (Intel Xeon).", "rev-vdW-DF2 relaxation of a slab in our DFT code (115 atoms): 109 s on 16 vCPUs (Intel Xeon).", "rev-vdW-DF2 single point on a slab in our DFT code, with a search for lower electronic states, 3 runs (115 to 124 atoms): 36 to 535 s each on 16 vCPUs (AMD EPYC).", "r²SCAN+rVV10 single point on a slab in our DFT code, with a search for lower electronic states, 2 runs (115 to 124 atoms): 228 to 304 s each on 16 vCPUs (AMD EPYC).", "optB88-vdW single point on a slab in our DFT code, with a search for lower electronic states, 2 runs (115 to 124 atoms): 67 to 135 s each on 16 vCPUs (AMD EPYC, Intel Xeon).", "RPBE single point on a slab in our DFT code, with a search for lower electronic states, 2 runs (115 to 124 atoms): 52 to 85 s each on 16 vCPUs (AMD EPYC).", "searches for saddles and their ends with a learned potential, and not DFT (124 atoms): 27 s on one shared H100.", "rev-vdW-DF2 force constants of an adsorbate by finite differences in our DFT code, 2 runs (124 atoms): 534 to 898 s each on 16 vCPUs (AMD EPYC, Intel Xeon)."]}